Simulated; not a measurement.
{"formula": "Nb6Mo5Ir", "space_group": "Immm", "property": "electric field gradients and quadrupole couplings", "method": {"name": "r²SCAN", "program": "dft", "known_error": "These runs use's own PAW data, which differ from the ground state's."}, "notes": ["The gradients are for atoms at rest. Vzz is the tensor's principal value of largest size. A coupling is the size of eQVzz/h, for the isotope's tabulated quadrupole moment Q (Stone, IAEA, INDC(NDS)-0833, 2021). A site's number counts its element's sites in the structure's order.", "Spin–orbit coupling is left out, which can move the gradients at and beside Ir. In our tests it moved some heavy elements' by next to nothing, and Bi's in Bi₂Se₃ by over half."], "caution": "Some of these results are doubtful; see the notes after them.", "values": {"sites": {"Nb1": {"Vzz_1e21_V_per_m2": 0.64, "asymmetry": 0.03, "isotope": "93Nb", "quadrupole_coupling_size_MHz": 4.95, "highest_NQR_line_MHz": 0.825}, "Nb2": {"Vzz_1e21_V_per_m2": -0.69, "asymmetry": 0.39, "isotope": "93Nb", "quadrupole_coupling_size_MHz": 5.36, "highest_NQR_line_MHz": 0.883}, "Mo1": {"Vzz_1e21_V_per_m2": 8.18, "asymmetry": 0.16, "isotope": "95Mo", "quadrupole_coupling_size_MHz": 4.35, "highest_NQR_line_MHz": 1.3}, "Mo2": {"Vzz_1e21_V_per_m2": null}, "Mo3": {"Vzz_1e21_V_per_m2": -4.2, "asymmetry": 0.09, "isotope": "95Mo", "quadrupole_coupling_size_MHz": 2.24, "highest_NQR_line_MHz": 0.67}, "Ir": {"Vzz_1e21_V_per_m2": 2.6, "asymmetry": 0.1, "Vzz_axis": "along b", "isotope": "191Ir", "quadrupole_coupling_size_MHz": 51.3, "highest_NQR_line_MHz": 25.7}}}, "structure": {"cell": {"a": 4.54, "b": 6.418, "c": 13.639}, "sites": [["Nb", "4g", 0, 0.247, 0], ["Nb", "8l", 0, 0.2514, 0.3326], ["Mo", "2b", 0, 0.5, 0.5], ["Mo", "4i", 0, 0, 0.1669], ["Mo", "4j", 0.5, 0, 0.3359], ["Ir", "2c", 0.5, 0.5, 0]], "relaxed_in": "r²SCAN", "starting_structure": "a calculated one from the Alexandria database"}, "ground_state": {"method": "r²SCAN", "program": "dft", "energy_above_hull_meV_per_atom": 0, "magnetic_order": "none"}, "notes_on_the_results": {"notes": ["In 10²¹ V/m², Vzz comes out as +0.11 (asymmetry 0.64) at Mo2. That isn't given as a value, since it changes much with the k-points.", "At Ir, a coarser mesh of k-points changes the gradient by 14%.", "By Löwdin's projections in the DFT code, Ir's d orbitals hold 7.82 electrons, and dxy + dx²−y² − (dxz + dyz)/2 − dz² is +0.02, with z along the axis of Vzz. These counts move charge from anions to cations, so they compare only between sites with like neighbours, and to about 0.03 electron. A positive imbalance makes Vzz more positive, but uneven p orbitals, which aren't counted, often outweigh it.", "The gradient at Ir is less sure than the known error says.", "At Nb1, Nb2, Mo1 and Mo3, a coarser mesh of k-points may change the gradient by up to a quarter, or by 0.04 × 10²¹ V/m² where it is small."]}, "run_times": {"this_property": ["r²SCAN single point with electric field gradients (12 atoms, 960 k-points): 2.8 min on 4 vCPUs (Intel Xeon).", "r²SCAN single point with electric field gradients on a coarser k-mesh as a check (12 atoms, 480 k-points): 2.1 min on 4 vCPUs (Intel Xeon).", "r²SCAN single point (12 atoms, 480 k-points): 14 s on 16 vCPUs (AMD EPYC).", "Together these used 24 vCPU-minutes."]}}